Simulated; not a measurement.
{"fragment": "CH2CH2OH", "formula": "C2H5O", "covered_by": "Me-amd*, 4 in the cell, or 2.5 a nm²", "abbreviations": {"Me-amd": "N,N'-dimethylacetamidinate, C4H9N2"}, "face": "Ir(111)", "about": "Part of a network of reactions for the thermal atomic layer deposition of Ir on itself. The slab was cut from the crystal at rev-vdW-DF2's lattice (a = 3.859 Å), and is 11.1 Å thick, with its lowest 67% of atoms held. In rev-vdW-DF2's tests of this slab with Cl, CO and an adatom, a finer k-mesh than the energies' moved an energy of adsorption by up to 0.02 eV (1.0%), a wider cell (where the site was the same) by 0.05 eV (2.3%), and more held layers by 0.06 eV (2.9%), where the percentages are of those energies' mean size.", "method": "Plane-wave PAW DFT in our DFT code. rev-vdW-DF2 made the structures and vibrations, from starts that learned potentials proposed, and r²SCAN+rVV10, optB88-vdW and RPBE are single points on those structures. optB88-vdW is close kin to rev-vdW-DF2, so their agreement shows little. RPBE has no dispersion, so it binds large fragments too weakly, to the slab and to each other. A star marks what is adsorbed. Energies are electronic, with no zero-point energy unless they say so. PET-MAD ran with D3 dispersion. The slab is Ir150, with its lowest 100 atoms held, in a cell of 1.61 nm² by 30 Å, with a dipole correction. Its k-mesh is 2×2 shifted for structures and 3×3 shifted for energies, which are extrapolated from a Gaussian smearing of 0.2 eV. Each energy had a search for lower electronic states. rev-vdW-DF2's also tested for a magnet, and the other methods have spin only where it found one. In a bond or a structure the slab's atoms are marked (s) and the layer's (l), and z is from the slab's highest atom under the layer alone. Atoms count as bonded within 1.22 times the sum of their covalent radii plus 0.1 Å, and hollows of different stacking aren't told apart. Wavenumbers are with the slab held still, so by the reduced mass the stretch of a bond to one of its atoms is too low, by up to about half where that atom is much the lighter. The layer is held still too, so the stretch of a heavy atom's bond to one of its light atoms can be several times too low. The layer's copies are spectators, and whatever the equation names is added to them. Every structure has that same count, which stay whole on the slab but are arranged anew, and its energy is taken against the layer alone, as its own search arranged it, which needn't be the lowest way. What is added can squeeze the spectators into the rest of a small cell, which can cost more than on a wide face at this coverage. Only a metal atom that is added, bare or in a complex, may bond to spectators, and not if one of its ligands is their like. Any other bond to one counts as another species, and so as another step. Whether such a layer would form, or last at a process's temperature, isn't tested here.", "the_layer_alone_in_rev-vdW-DF2": {"copies_by_their_bonds": {"N to 1 Ir (×2)": 4}}, "known_errors": ["Against 9 binding energies of H, O and small molecules on Ru, Rh and Ir, derived from measurements, the mean absolute error was 0.33 eV (29% of the mean size) in rev-vdW-DF2, 0.49 (43%) in r²SCAN+rVV10, 0.33 (29%) in optB88-vdW and 0.29 (25%) in RPBE. In rev-vdW-DF2, all of them were too strong. RPBE's error is mostly that of NH₃ and two alkanes, which it binds too weakly or not at all. In rev-vdW-DF2, 7 differences between them of over 0.2 eV (0.61 on average) were 25% off, and 100% had the right sign. So rev-vdW-DF2 missed our pass mark (0.2 eV and 25%, with differences under 50% off and 85% right in sign). Trends between faces are barely tested. No measured case had a halogen, a precursor or a large ligand, or was on Mo or a compound.", "That check is of clean faces. Among spectators only two values were checked, water's binding among O on Ru and CO's barrier to burning among O on Rh (with 0.44 of a layer, against the measured 0.5), and the mean absolute error was 0.18 eV (20% of the mean size) in rev-vdW-DF2, 0.33 (37%) in r²SCAN+rVV10, 0.18 (21%) in optB88-vdW and 0.27 (30%) in RPBE. These are too few for a pass.", "A lower arrangement may exist. A fragment that is no step's reactant has seldom had such a start.", "Of 161 random states and tops on covered faces, a search twice as long from another seed found one lower by over 0.1 eV for 29 (18%), by 1.12 eV at most, and only a higher one for 25. It found one for 1 of the 2 that had none.", "In 14 random cases with no spin in the narrower cells, VASP's r²SCAN+rVV10 gave the saddles' heights over their two ends within 0.008 eV of this program's on average (1.0% of their mean size), and 0.04 eV at worst."], "search": "The learned potential PET-MAD relaxed 73 starts, and then 32 changes to the lowest. Some were set aside, as it broke up (3 starts); a spectator broke up (2 starts). Another learned potential relaxed the lowest again. DFT relaxed 4 of the proposed structures.", "reaction": "2 CH4(g) + H2O(g) → CH2CH2OH* + 2.5 H2(g)", "its_energy_eV": {"covered": {"rev-vdW-DF2": 1.52, "r²SCAN+rVV10": 1.51, "optB88-vdW": 1.43, "RPBE": 3.25, "range": "1.82 eV, 94% of their mean size (0.09 eV without RPBE)", "signs": "agree"}, "clean": {"rev-vdW-DF2": 1.15, "r²SCAN+rVV10": 1.1, "optB88-vdW": 1.13, "RPBE": 2.41}}, "rise_from_the_clean_face_eV": {"rev-vdW-DF2": 0.37, "r²SCAN+rVV10": 0.41, "optB88-vdW": 0.31, "RPBE": 0.84, "range": "0.53 eV, 110% of their mean size (0.10 eV without RPBE)", "signs": "agree"}, "in_rev-vdW-DF2": {"bonded": "C to 1 Ir", "bonded_on_the_clean_face": "C to 1 Ir; O to 1 Ir", "bonds_to_the_slab_Å": {"C1–Ir(s)": [2.12]}, "own_bonds_Å": {"C1–H2": 1.1, "C1–H3": 1.1, "C1–C4": 1.51, "C4–H5": 1.11, "C4–H6": 1.1, "C4–O7": 1.46, "O7–H8": 0.99}, "bader_charge_e": -0.19, "bader_charges_e": {"C1": -0.11, "H2": -0.01, "H3": -0.02, "C4": 0.43, "H5": -0.02, "H6": 0.02, "O7": -1.03, "H8": 0.55}, "work_function_eV": {"the_layer_alone": 3.1, "with_it": 3.02}, "wavenumbers_cm-1": "101 122 145 207 263 411 496 543 708 850 915 1012 1053 1096 1216 1260 1334 1389 1417 2853 2899 2940 2955 3392", "to_the_nearest_spectators_Å": ["O7–H(l) 2.23", "H8–H(l) 2.28", "H3–H(l) 2.81"], "structure_Å": "C1 0.00 0.00 2.13; H2 -0.81 0.66 2.48; H3 -0.24 -1.02 2.47; C4 1.29 0.47 2.75; H5 1.30 0.32 3.85; H6 1.46 1.54 2.53; O7 2.47 -0.21 2.23; H8 2.23 -1.16 2.07; Ir(s) 0.01 0.03 0.01; H(l) 4.25 0.73 3.18; H(l) 3.00 -3.03 3.13; H(l) -2.40 -2.77 2.89"}, "notes": ["Some of the clean face's values are from a cell of another width."], "run_times": ["a search for a fragment's layers with the learned potential PET-MAD (270 atoms): 10,262 s on 16 vCPUs (AMD EPYC).", "anneals by molecular dynamics, and relaxations with a learned potential, and not DFT (210 atoms): 48 s on one shared H100.", "relaxations with a learned potential, and not DFT, 2 runs (210 to 218 atoms): 1 to 2 s each on one shared H100.", "rev-vdW-DF2 relaxation of a slab in our DFT code, 8 runs (210 to 218 atoms): 426 to 868 s each on 16 vCPUs (AMD EPYC, Intel Xeon).", "rev-vdW-DF2 single point on a slab in our DFT code, with a search for lower electronic states, 2 runs (210 to 218 atoms): 1,027 to 1,086 s each on 32 vCPUs (AMD EPYC, Intel Xeon).", "a search for a fragment's poses with the learned potential PET-MAD (158 atoms): 1,138 s on 16 vCPUs (Intel Xeon).", "a search for a fragment's poses among spectators with the learned potential PET-MAD (218 atoms): 1,445 s on 16 vCPUs (AMD EPYC).", "r²SCAN+rVV10 single point on a slab in our DFT code, with a search for lower electronic states, 2 runs (210 to 218 atoms): 502 to 612 s each on 32 vCPUs (AMD EPYC, Intel Xeon).", "optB88-vdW single point on a slab in our DFT code, with a search for lower electronic states, 2 runs (210 to 218 atoms): 178 to 194 s each on 32 vCPUs (AMD EPYC, Intel Xeon).", "RPBE single point on a slab in our DFT code, with a search for lower electronic states, 2 runs (210 to 218 atoms): 134 to 217 s each on 32 vCPUs (AMD EPYC, Intel Xeon).", "rev-vdW-DF2 single point on a slab in our DFT code, with a search for lower electronic states (210 atoms): 254 s on 16 vCPUs (Intel Xeon).", "rev-vdW-DF2 force constants of an adsorbate by finite differences in our DFT code, 2 runs (218 atoms): 1,934 to 5,186 s each on 16 vCPUs (Intel Xeon)."]}